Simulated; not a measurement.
{"formula": "NaLi2LaAs2", "space_group": "P-3m1", "property": "orbital make-up of the electronic states", "method": {"name": "r²SCAN, with Löwdin's projections of the states", "program": "our DFT code", "known_error": "In our tests on 61 crystals, our DFT code and VASP agreed within 0.05 eV on a centre and 1 point on a share nine times in ten, but another choice of orbitals often changes a share by 10 to 60% of itself, and typically moves a centre by 0.1 eV, or by 0.3 for an early metal's d and 0.7 for a metal's p."}, "notes": ["Our DFT code projects the states on free atoms' orbitals, made orthogonal by Löwdin's method, and our own script averages over energy, so counts and shares are approximate.", "A shell's centre is the mean energy of the middle 80% of its filled states, over all its element's atoms, and its marks are the means around their 10% and 90% points. Its count includes its share of the bonds, so a formally empty shell has one too.", "Energies are from the valence-band top, and states are counted down to −12 eV, or −17 for La 5d, As 4s and As 4p. A shell may have gaps between its marks, so its centre is a mean and needn't be a level. Weight in a distant band can pull a mark far out, and the centre too.", "The shares of the highest filled and the lowest empty state are means over any states that are degenerate with them. Those within 0.3 eV can differ, since a flatter band nearby can outweigh that state.", "The rest of the states lies in shells that aren't named, such as most elements' outer s, or in no orbital, as between the atoms. Most metals' empty p shells aren't projected on, so their neighbours' counts and shares take in part of that weight.", "The d shell of La is wide enough to take in part of the neighbours' states, so its weight in the filled states can be too high.", "The f shell of La is empty in the free atom, so its count is mixed in from other states, and its weight in the filled states depends much on the projection."], "values": {"filled_shells": {"La 5d": {"electrons_per_atom": 1.9, "centre_eV": null, "lower_mark_eV": null, "upper_mark_eV": -1.0}, "La 4f": {"electrons_per_atom": 0.2, "centre_eV": -1.13, "lower_mark_eV": -3.7, "upper_mark_eV": -0.4}, "As 4s": {"electrons_per_atom": 1.6, "centre_eV": -9.72, "lower_mark_eV": -10.0, "upper_mark_eV": -9.2}, "As 4p": {"electrons_per_atom": 4.4, "centre_eV": -1.69, "lower_mark_eV": -2.9, "upper_mark_eV": -0.7}}, "shares_within_0.3_eV_of_the_valence_band_top_percent": {"As 4p": 84, "La 4f": 9, "La 5d": 4, "the rest": 3}, "shares_within_0.3_eV_of_the_conduction_band_bottom_percent": {"La 5d": 74, "As 4p": 11, "La 4f": 2, "As 4s": 1, "the rest": 12}, "shares_of_the_highest_filled_state_percent": {"As 4p": 83, "La 4f": 14, "the rest": 3}, "shares_of_the_lowest_empty_state_percent": {"La 5d": 83, "As 4p": 6, "the rest": 11}}, "structure": {"cell": {"a": 4.435, "c": 7.255}, "sites": [["Na", "1a", 0, 0, 0], ["Li", "2d", "1/3", "2/3", 0.1554], ["La", "1b", 0, 0, 0.5], ["As", "2d", "1/3", "2/3", 0.7511]], "relaxed_in": "r²SCAN", "starting_structure": "a calculated one, made by putting other elements into a structure from the Materials Project or the Crystallography Open Database and relaxing it with the learned potential PET-OMat"}, "ground_state": {"method": "r²SCAN", "program": "our DFT code", "energy_above_hull_meV_per_atom": 0, "magnetic_order": "none"}, "notes_on_the_results": {"notes": ["Part of La 5d lies far down, among the s bands, which pull its lower mark down to −8.2 eV, and can pull its centre too, which comes out at −2.32 eV, so neither is given as a value.", "The remaining notes are on the crystal's structure and ground state.", "At its size, the gap in r²SCAN is typically 20 to 40% too narrow, by our tests, and can be under half the real one."]}, "run_times": {"this_property": ["Our DFT code, r²SCAN single point with density of states (6 atoms, 196 k-points, 1,800-point k-mesh for the density of states): 16 s on 4 vCPUs (AMD EPYC)."]}}